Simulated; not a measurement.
{"formula": "Bi3InTe6", "space_group": "Cmc2_1", "property": "relaxed structure and formation energy", "method": {"name": "r²SCAN+rVV10", "program": "dft"}, "notes": ["The values with spin–orbit coupling rest on a further run, with no atom moved. All the others leave it out. In our tests on four compounds of Pb, formation energies lay 0.12 eV per atom below measured enthalpies on average without the coupling, and 0.03 below with it.", "The hull is built from a list of measured and predicted phases of these elements, in the same method. Most of those were relaxed by a learned potential and then loosely by DFT, which in a few left the potential's cell as it was.", "Without spin–orbit coupling, which lowers free atoms of Tl, Pb, Bi and Po, the cohesive energy is too high.", "A label such as Bi1 counts that element's sites, in the structure's order.", "The formation energy is relative to rhombohedral Bi, fcc In and trigonal Te.", "Our list of phases has no other structure of this formula, so none was compared.", "Its band edges weren't searched for again with spin–orbit coupling, so its gap with that may be too wide. Its two gaps alone don't show whether spin–orbit coupling has inverted the bands.", "Without spin–orbit coupling, the gap in r²SCAN+rVV10 of a compound of Pb, Bi or Po can be far wider than the real one, as it is in PbTe and Bi₂Te₃.", "With spin–orbit coupling a gap in r²SCAN+rVV10 is usually too narrow, unless the bands are inverted, so it needn't be nearer the real one than the gap without."], "caution": "Some of these results are doubtful; see the notes after them.", "structure": {"cell": {"a": 12.346, "b": 15.426, "c": 7.385}, "sites": [["Bi", "4a", 0, 0.0856, 0], ["Bi", "8b", 0.1822, 0.392, 0.1138], ["In", "4a", 0, 0.3046, 0.665], ["Te", "4a", 0, 0.2741, 0.2973], ["Te", "4a", 0, 0.4648, 0.8462], ["Te", "8b", 0.168, 0.0369, 0.3038], ["Te", "8b", 0.1715, 0.2255, 0.8574]], "relaxed_in": "r²SCAN+rVV10", "before_relaxation": {"source": "a calculated one from the Alexandria database", "space_group": "Cmc2_1", "cell": {"a": 12.514, "b": 15.751, "c": 7.469}, "sites": [["Bi", "4a", 0, 0.0888, 0], ["Bi", "8b", 0.1826, 0.389, 0.0855], ["In", "4a", 0, 0.3035, 0.6506], ["Te", "4a", 0, 0.2773, 0.2789], ["Te", "4a", 0, 0.4631, 0.8318], ["Te", "8b", 0.1672, 0.0297, 0.2912], ["Te", "8b", 0.1714, 0.2248, 0.8423]]}}, "values": {"formation_energy_eV_per_atom": -0.194, "energy_above_hull_meV_per_atom": 111, "cohesive_energy_eV_per_atom": 2.73, "band_gap_eV": 0.54, "gap_is_direct": false, "least_direct_gap_eV": 0.7, "density_g_per_cm3": 7.12, "volume_Å3_per_atom": 35.16, "magnetic_order": "none", "formation_energy_with_spin_orbit_eV_per_atom": -0.131, "band_gap_with_spin_orbit_eV": 0.19, "least_direct_gap_with_spin_orbit_eV": 0.31, "dimensions_of_bonding": 3, "is_polar": true, "nearest_neighbours_Å": {"In–Te": 2.76, "Bi–Te": 3.13}, "neighbours": {"Bi1": "7 Te (6 at 3.15 to 3.20 and 1 at 3.64 Å)", "Bi2": "7 Te at 3.13 to 3.59 Å", "In": "4 Te (1 at 2.76, 1 at 2.81 and 2 at 2.83 Å) [InTe₄, with angles of 97, 98, 115 and 128°]", "Te1": "1 In at 2.76 Å and 3 Bi (2 at 3.19 and 1 at 3.64 Å)", "Te2": "1 In at 2.81 Å and 4 Bi (2 at 3.20 and 2 at 3.59 Å)", "Te3": "4 Bi at 3.14 to 3.22 Å", "Te4": "1 In at 2.83 Å and 3 Bi (1 at 3.13, 1 at 3.19 and 1 at 3.20 Å)"}, "lowest_mixture_of_other_formulas": [{"formula": "Bi2Te3", "space_group": "R-3m", "share_of_atoms": 0.75, "formation_energy_eV_per_atom": -0.268, "structure_is_from": "the Materials Project"}, {"formula": "In2Te3", "space_group": "Cc", "share_of_atoms": 0.25, "formation_energy_eV_per_atom": -0.42, "structure_is_from": "our own calculations"}], "energy_above_that_mixture_meV_per_atom": 111}, "notes_on_the_results": {"notes": ["DFT reaches this structure both by itself and after a learned potential has taken the relaxation's first steps. No distortion of lower symmetry was looked for, except any that an order of spins or orbitals brings, so the crystal may be unstable against one.", "With a gap as narrow as this crystal's, r²SCAN+rVV10 can put the wrong valley lowest, as it does in Ge.", "Through its 7 Te, Bi1 shares edges with 8 Bi and 1 In, and corners with 2 Bi and 1 In. Through its 7 Te, Bi2 shares a face with 1 Bi, edges with 5 Bi and 1 In, and corners with 5 Bi and 3 In. Through its 4 Te, In shares edges with 3 Bi, and corners with 7 Bi.", "No moments survive from a start with parallel spins.", "The band gap is indirect, from a point near k = (0, 0.68, 0) to a point near k = (0, 0, 0.2). The least direct gap lies at the zone-boundary point k = (0, 1, 0). Here k is in the reciprocal axes of the conventional cell."], "on_the_method": {"known_error": "On compounds with a large volume per atom in our tests, it missed measured formation enthalpies by 0.06 eV per atom and volumes by 1.7% on average. Its competing phases and elements may have used any of our builds. Put on one zero, their energies agreed within 0.13 meV per atom in nine of ten, but about one magnetic run in fifty ended in another state."}}, "run_times": {"relaxation_and_ground_state": ["The learned potential PET-MAD, first guess at the structure, which DFT may not use (20 atoms): 25 s on 4 vCPUs (AMD EPYC).", "r²SCAN+rVV10 single point, 2 runs (20 atoms, 3×3×3 k-mesh, spin-polarised): 19 to 22 s each on 16 vCPUs (AMD EPYC).", "r²SCAN+rVV10 single point (20 atoms, 16 k-points): 21 s on 4 vCPUs (AMD EPYC).", "r²SCAN+rVV10 relaxation, 3 runs (20 atoms): from 21 s (3×3×3 k-mesh, 6 steps) to 45 s (32 k-points, 10 steps) on 16 vCPUs (AMD EPYC), summing to 91 s.", "r²SCAN+rVV10 single point with band energies, 2 runs (20 atoms, 48 k-points): 22 s (bands at 22 k-points) and 50 s (bands at 56 k-points) on 16 vCPUs (AMD EPYC).", "r²SCAN+rVV10+SOC single point with band energies (20 atoms, 16 k-points, bands at 11 k-points): 53 s on 16 vCPUs (AMD EPYC).", "Together these used 72 vCPU-minutes."]}}